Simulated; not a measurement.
{"formula": "C12H12CoN4O4", "space_group": "C2/c", "property": "relaxed structure and formation energy", "method": {"name": "r²SCAN+rVV10", "program": "dft", "known_error": "On molecular and organic crystals with hydrogen in our tests, none with a Hubbard U, it put 14 formation energies 0.1 eV per atom below their measured enthalpies, and made volumes 5% too small, on average. Its competing phases and elements may have used any of our builds. Put on one zero, their energies agreed within 0.13 meV per atom in nine of ten, but about one magnetic run in fifty ended in another state."}, "notes": ["The hull is built from a list of measured and predicted phases of these elements, in the same method. Most of those were relaxed by a learned potential and then loosely by DFT, which in a few left the potential's cell as it was.", "In our tests the cohesive energies of 22 transition metals missed by 0.4 eV per atom on average, and a compound carries its elements' errors in proportion.", "The formation energy leaves out zero-point energy, which matters with so much hydrogen, and in our tests those of compounds rich in N–H bonds lay 0.06 to 0.19 eV per atom below their measured enthalpies.", "An organic compound can lie far above the hull and still keep, since its bonds change only over high barriers.", "The groups are judged by their atoms' distances, and leave out bonds to metals.", "A label such as C1 counts that element's sites, in the structure's order.", "The formation energy is relative to ferromagnetic fcc Co (lower in r²SCAN+rVV10 than its usual form), graphite, O₂ molecules, N₂ molecules and H₂ molecules.", "Our list of phases has no other structure of this formula, so none was compared.", "Without a U, the gap in r²SCAN+rVV10 of a compound with moments on an open d shell can be several times too narrow.", "r²SCAN+rVV10 can choose the wrong magnetic order, or give one to a crystal that really has none."], "caution": "Some of these results are doubtful; see the notes after them.", "structure": {"cell": {"a": 14.034, "b": 10.635, "c": 8.416, "beta": 94.67}, "sites": [["Co", "4e", 0, 0.1676, 0.25], ["C", "8f", 0.0464, 0.0305, 0.5376], ["C", "8f", 0.0554, 0.3509, 0.0114], ["C", "8f", 0.1078, 0.4248, 0.9164], ["C", "8f", 0.1867, 0.3084, 0.1879], ["C", "8f", 0.205, 0.4421, 0.9622], ["C", "8f", 0.2444, 0.3848, 0.0981], ["O", "8f", 0.0765, 0.1251, 0.4656], ["O", "8f", 0.0846, 0.0174, 0.1617], ["N", "8f", 0.0924, 0.2927, 0.1452], ["N", "8f", 0.2249, 0.2508, 0.3208], ["H", "8f", 0.0204, 0.3357, 0.5181], ["H", "8f", 0.0742, 0.469, 0.8104], ["H", "8f", 0.1808, 0.1039, 0.8615], ["H", "8f", 0.1872, 0.1863, 0.3779], ["H", "8f", 0.2042, 0.2427, 0.6512], ["H", "8f", 0.2499, 0.4976, 0.8906]], "relaxed_in": "r²SCAN+rVV10", "before_relaxation": {"source": "a measured one from the Crystallography Open Database", "space_group": "C2/c", "cell": {"a": 13.885, "b": 11.01, "c": 8.755, "beta": 94.21}, "sites": [["Co", "4e", 0, 0.1513, 0.25], ["C", "8f", 0.0465, 0.0317, 0.5343], ["C", "8f", 0.0543, 0.3378, 0.0258], ["C", "8f", 0.1032, 0.4146, 0.9384], ["C", "8f", 0.1854, 0.3047, 0.194], ["C", "8f", 0.1992, 0.4373, 0.9825], ["C", "8f", 0.24, 0.3846, 0.109], ["O", "8f", 0.0783, 0.1176, 0.4612], ["O", "8f", 0.0827, 0.0096, 0.1584], ["N", "8f", 0.0924, 0.2821, 0.1523], ["N", "8f", 0.2257, 0.2526, 0.3192], ["H", "8f", 0.007, 0.338, 0.495], ["H", "8f", 0.074, 0.454, 0.846], ["H", "8f", 0.194, 0.105, 0.847], ["H", "8f", 0.204, 0.198, 0.357], ["H", "8f", 0.209, 0.238, 0.652], ["H", "8f", 0.232, 0.495, 0.929]]}}, "values": {"formation_energy_eV_per_atom": -0.325, "energy_above_hull_meV_per_atom": 162, "cohesive_energy_eV_per_atom": 5.06, "band_gap_eV": 1.69, "gap_is_direct": true, "least_direct_gap_eV": 1.69, "density_g_per_cm3": 1.78, "volume_Å3_per_atom": 9.48, "magnetic_order": "antiferromagnetic", "kind_of_order_is_decided_in_this_method": true, "net_moment_μB_per_formula_unit": 0.0, "covalent_groups_of_non_metals_per_formula_unit": {"C2O4": 1, "C5H6N2": 2}, "dimensions_of_bonding": 1, "is_polar": false, "nearest_neighbours_Å": {"N–H": 1.01, "C–H": 1.08, "C–O": 1.24, "C–N": 1.35, "Co–O": 2.08}, "neighbours": {"Co": "4 O (2 at 2.08 and 2 at 2.16 Å) and 2 N at 2.10 Å [CoO₄N₂ octahedron, angles 78 to 102°]", "C1": "2 O at 1.24 and 1.26 Å (126° apart) and 1 C at 1.54 Å", "C2": "1 H at 1.08 Å, 1 N at 1.35 Å and 1 C at 1.38 Å (N–C–C 124°)", "C3, C5 and C6": "1 H at 1.08 Å and 2 C at 1.37 to 1.41 Å (C–C–C 118 to 120°)", "C4": "2 N at 1.35 Å and 1 C at 1.41 Å", "O1 and O2": "1 C at 1.24 to 1.26 Å and 1 Co at 2.08 to 2.16 Å (C–O–Co 112 to 115°)", "N1": "2 C at 1.35 Å (118° apart) and 1 Co at 2.10 Å", "N2": "2 H at 1.01 Å (119° apart) and 1 C at 1.35 Å", "H1, H2, H3 and H6": "1 C at 1.08 Å", "H4": "1 N at 1.01 Å, facing 1 O at 1.89 Å (N–H···O 154°)", "H5": "1 N at 1.01 Å, facing 1 O at 2.60 Å (N–H···O 143°)"}, "lowest_mixture_of_other_formulas": [{"formula": "NH4CH2O2N", "space_group": "Ibam", "share_of_atoms": 0.667, "formation_energy_eV_per_atom": -0.731, "structure_is_from": "the Materials Project"}, {"formula": "C", "share_of_atoms": 0.303}, {"formula": "Co", "share_of_atoms": 0.03}], "energy_above_that_mixture_meV_per_atom": 162}, "measured": ["The calculation began from the structure of COD 4320383 (Inorganic Chemistry, 2001, doi:10.1021/ic0103401)."], "notes_on_the_results": {"notes": ["DFT reaches this structure both by itself and after a learned potential has taken the relaxation's first steps. No distortion of lower symmetry was looked for, except any that an order of spins or orbitals brings, so the crystal may be unstable against one.", "In a separate calculation of its elastic constants at 0 K, a strain lowered the structure's energy, so it came out mechanically unstable. These values are for it undistorted.", "Its volume ends 6% smaller than in the measured structure from which it began. The calculation leaves out thermal and zero-point expansion.", "The strongest bonds, judged by their lengths, form chains, and the shortest contact between those is H–H at 2.37 Å. Between atoms other than H it is N–N at 3.04 Å.", "The band gap is direct, at Γ. The conduction bands are as low at the zone-boundary point k = (1, 0, 0), to within 0.01 eV. Here k is in the reciprocal axes of the conventional cell."]}, "run_times": {"relaxation_and_ground_state": ["The learned potential PET-OMat, first guess at the structure, which DFT may not use (66 atoms): 28 s on 4 vCPUs (AMD EPYC).", "r²SCAN+rVV10 single point, 15 runs: from 8 s (66 atoms, 18 k-points, light settings) to 61 s (132 atoms, 18 k-points, spin-polarised, light settings) on 16 vCPUs, summing to 5.9 min.", "r²SCAN+rVV10 relaxation, 5 runs (66 atoms, spin-polarised): from 18 s (18 k-points, 2 steps) to 87 s (72 k-points, 3 steps) on 16 vCPUs (AMD EPYC), summing to 4.1 min.", "r²SCAN+rVV10 single point with band energies, 2 runs (66 atoms, 72 k-points, spin-polarised): 75 s (bands at 10 k-points) and 2.1 min (bands at 44 k-points) on 16 vCPUs (AMD EPYC).", "Together these used 3.6 vCPU-hours."]}}